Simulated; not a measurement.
{"formula": "YAuGe", "space_group": "P6_3mc", "property": "surface energy and work function", "of": {"face": "(1 0 -1 0)", "termination": "AuGe, with 2 Y at 1.28 Å beneath it as cut"}, "method": {"name": "r²SCAN on a slab", "program": "dft", "known_error": "In our r²SCAN tests, work functions were 0.2 eV too low on average and up to 0.7 (37 faces of 16 crystals), and five elements' mean surface energies within 21% of measurement; compounds' are untested."}, "notes": ["The surface stress is rough: in our test on one face of a metal, it went from 0.8 to 1.9 N/m with the mesh and the thickness.", "The slab is bare and stoichiometric. A learned potential (PET-OMat) chose its cut and starting positions, from which r²SCAN relaxed it. A reconstruction may have been missed, and no other thickness was tried.", "The values leave out spin–orbit coupling."], "caution": "The crystal's structure or ground state is in some doubt; see the notes after the results.", "values": {"surface_energy_J_per_m2": 1.5, "work_function_eV": 4.52, "tensile_surface_stress_averaged_over_directions_N_per_m": 1.6, "outer_atoms_move_out_from_slab_middle_A": {"Au": -0.15, "Ge": 0.01}}, "structure": {"cell": {"a": 4.422, "c": 7.414}, "sites": [["Y", "2a", 0, 0, 0], ["Au", "2b", "1/3", "2/3", 0.2163], ["Ge", "2b", "1/3", "2/3", 0.7914]], "relaxed_in": "r²SCAN", "starting_structure": "a measured one from the Crystallography Open Database", "slab": {"atoms": 24, "thickness_A": 15.3, "surface_cell": {"a": 4.42, "b": 7.41, "gamma": 90.0}}}, "ground_state": {"method": "r²SCAN", "program": "dft", "energy_above_hull_meV_per_atom": 0, "magnetic_order": "none"}, "notes_on_the_results": {"notes": ["The cut breaks 12.2 Au–Ge (2.61 Å), 12.2 Y–Au (3.01 to 3.31 Å) and 12.2 Y–Ge (2.99 to 3.34 Å) bonds per nm², for the two new faces together.", "Another cut of this face gives 1.49 J/m².", "The remaining notes are on the crystal's structure and ground state.", "Learned potentials relaxed some other structures of this formula and put them higher, and DFT didn't calculate them, so one may still be lower.", "Spin–orbit coupling takes the ground state's density of states at the Fermi level from 0.13 to 0.10 per eV per atom."]}, "run_times": {"this_property": ["The learned potential PET-OMat, first guess at the structure, which DFT may not use (6 atoms): 6 s on 4 vCPUs (AMD EPYC).", "The learned potential PET-OMat, screening and relaxations of candidate slabs, 3 runs (at most 112 atoms): from 30 s (1 face) to 3.1 min (12 faces) on 16 vCPUs (Intel Xeon), summing to 4.1 min.", "r²SCAN relaxation in a fixed cell, 6 runs (cell with vacuum): from 16 s (12 atoms, 81 k-points, 4 steps) to 5.1 min (60 atoms, 20 k-points, 6 steps) on 16 vCPUs (AMD EPYC), summing to 11 min.", "r²SCAN single point, 7 runs: from 30 s (12 atoms, 936 k-points) to 4.6 min (60 atoms, 42 k-points, cell with vacuum) on 16 vCPUs (AMD EPYC), summing to 12 min.", "r²SCAN single point, 4 runs: from 22 s (6 atoms, 1,521 k-points) to 3.1 min (6 atoms, 1,950 k-points) on 4 vCPUs (AMD EPYC), summing to 6.3 min.", "Together these used 7.7 vCPU-hours.", "These runs were for 6 cuts of its faces together."]}}